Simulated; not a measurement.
{"formula": "CuAu6", "space_group": "R-3m", "property": "relaxed structure and formation energy", "method": {"name": "r²SCAN", "program": "dft", "known_error": "On alloys and other crystals with few anions or none in our tests, it missed measured formation enthalpies by 0.05 eV per atom and volumes by 1.5% on average. Its competing phases and elements may have used any of our builds. Put on one zero, their energies agreed within 0.13 meV per atom in nine of ten, but about one magnetic run in fifty ended in another state."}, "notes": ["A learned potential took the relaxation's first steps, and DFT finished it. No distortion of lower symmetry was looked for, except any that an order of spins or orbitals brings, so the crystal may be unstable against one.", "The values with spin–orbit coupling rest on a further run, with no atom moved. All the others leave it out.", "The hull is built from a list of measured and predicted phases of these elements, in the same method. Most of those were relaxed by a learned potential and then loosely by DFT, which in a few left the potential's cell as it was.", "In our tests the cohesive energies of 22 transition metals missed by 0.4 eV per atom on average, and a compound carries its elements' errors in proportion.", "The states at the Fermi level are averaged over about 0.1 eV.", "A label such as Au1 counts that element's sites, in the structure's order.", "The formation energy is relative to fcc Cu and fcc Au.", "Our list of phases has no other structure of this formula, so none was compared."], "caution": "Some of these results are doubtful; see the notes after them.", "structure": {"cell": {"a": 4.564, "c": 19.63}, "sites": [["Cu", "3a", 0, 0, 0], ["Au", "6c", 0, 0, 0.1391], ["Au", "6c", 0, 0, 0.2882], ["Au", "6c", 0, 0, 0.4279]], "relaxed_in": "r²SCAN", "before_relaxation": {"source": "a calculated one from the Alexandria database", "space_group": "R-3m", "cell": {"a": 4.613, "c": 19.91}, "sites": [["Cu", "3a", 0, 0, 0], ["Au", "6c", 0, 0, 0.1396], ["Au", "6c", 0, 0, 0.2884], ["Au", "6c", 0, 0, 0.4281]]}}, "values": {"formation_energy_eV_per_atom": 0.024, "energy_above_hull_meV_per_atom": 44, "cohesive_energy_eV_per_atom": 3.47, "band_gap_eV": 0.0, "states_at_fermi_level_per_eV_per_atom": 0.27, "unenhanced_sommerfeld_coefficient_mJ_per_K2_per_mol_of_atoms": 0.63, "density_g_per_cm3": 17.52, "volume_Å3_per_atom": 16.87, "magnetic_order": "none", "formation_energy_with_spin_orbit_eV_per_atom": 0.022, "band_gap_with_spin_orbit_eV": 0.0, "states_at_fermi_level_with_spin_orbit_per_eV_per_atom": 0.28, "dimensions_of_bonding": 3, "is_polar": false, "nearest_neighbours_Å": {"Cu–Au": 2.73, "Au–Au": 2.74}, "neighbours": {"Cu": "14 Au (2 at 2.73, 6 at 2.78 and 6 at 3.22 Å)", "Au1": "1 Cu at 2.73 Å and 13 Au at 2.78 to 3.28 Å", "Au2": "11 Au at 2.74 to 3.22 Å and 3 Cu at 2.78 Å", "Au3": "11 Au (8 at 2.74 to 2.83 and 3 at 3.28 Å) and 3 Cu at 3.22 Å"}, "lowest_mixture_of_other_formulas": [{"formula": "Au", "share_of_atoms": 0.571}, {"formula": "CuAu2", "space_group": "I4/mmm", "share_of_atoms": 0.429, "formation_energy_eV_per_atom": -0.046, "structure_is_from": "Alexandria"}], "energy_above_that_mixture_meV_per_atom": 44}, "notes_on_the_results": {"notes": ["In a separate calculation of its elastic constants at 0 K, a strain lowered the structure's energy, so it came out mechanically unstable. These values are for it undistorted.", "The relaxed crystal is itself among the listed phases, one from Alexandria.", "No lower state came from starting with parallel spins."]}, "run_times": {"relaxation_and_ground_state": ["The learned potential PET-MAD, first guess at the structure, which DFT may not use (7 atoms): 10 s on 4 vCPUs (AMD EPYC).", "r²SCAN single point, 5 runs (7 atoms): from 7 s (108 k-points, spin-polarised) to 15 s (864 k-points) on 4 vCPUs (AMD EPYC), summing to 54 s.", "r²SCAN relaxation (7 atoms, 320 k-points, 5 steps): 10 s on 4 vCPUs (AMD EPYC).", "r²SCAN relaxation (7 atoms, 864 k-points, 5 steps): 12 s on 16 vCPUs (AMD EPYC).", "r²SCAN single point with band energies (7 atoms, 392 k-points, bands at 213 k-points): 22 s on 4 vCPUs (AMD EPYC).", "r²SCAN single point with density of states (7 atoms, 196 k-points, 1,568-point k-mesh for the density of states): 19 s on 4 vCPUs (AMD EPYC).", "r²SCAN+SOC single point with density of states (7 atoms, 196 k-points, 1,568-point k-mesh for the density of states): 18 s on 16 vCPUs (AMD EPYC).", "Together these used 16 vCPU-minutes."]}}